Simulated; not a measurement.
{"formula": "Na3MnCr3Se8", "space_group": "R-3m", "property": "relaxed structure and formation energy", "method": {"name": "r²SCAN", "program": "dft", "known_error": "On compounds other than oxides and halides in our tests, it missed measured formation enthalpies by 0.06 eV per atom and volumes by 1.6% on average. Its competing phases and elements may have used any of our builds. Put on one zero, their energies agreed within 0.13 meV per atom in nine of ten, but about one magnetic run in fifty ended in another state."}, "notes": ["A learned potential took the relaxation's first steps, and DFT finished it. No distortion of lower symmetry was looked for, except any that an order of spins or orbitals brings, so the crystal may be unstable against one.", "The hull is built from a list of measured and predicted phases of these elements, in the same method. Most of those were relaxed by a learned potential and then loosely by DFT, which in a few left the potential's cell as it was.", "In our tests the cohesive energies of 22 transition metals missed by 0.4 eV per atom on average, and a compound carries its elements' errors in proportion.", "A label such as Se1 counts that element's sites, in the structure's order.", "Our list of phases has no other structure of this formula, so none was compared.", "r²SCAN can choose the wrong magnetic order, or give one to a crystal that really has none."], "caution": "Some of these results are doubtful; see the notes after them.", "values": {"formation_energy_eV_per_atom": -1.022, "energy_above_hull_meV_per_atom": 0, "cohesive_energy_eV_per_atom": 3.5, "band_gap_eV": 0.08, "gap_is_direct": false, "least_direct_gap_eV": 0.52, "density_g_per_cm3": 4.63, "volume_Å3_per_atom": 21.81, "magnetic_order": "ferromagnetic", "kind_of_order_is_decided_in_this_method": false, "net_moment_μB_per_formula_unit": 12.0, "dimensions_of_bonding": 3, "is_polar": false, "nearest_neighbours_Å": {"Mn–Se": 2.53, "Cr–Se": 2.55, "Na–Se": 2.96}, "neighbours": {"Na": "6 Se (2 at 2.96 and 4 at 2.97 Å) [NaSe₆ octahedron, angles 77 to 103°]", "Mn": "6 Se at 2.53 Å [MnSe₆ octahedron, angles 86 to 94°]", "Cr": "6 Se at 2.55 Å [CrSe₆ octahedron, angles 86 to 94°]", "Se1": "3 Cr at 2.55 Å and 3 Na at 2.96 Å", "Se2": "1 Mn at 2.53 Å, 2 Cr at 2.55 Å and 2 Na at 2.97 Å"}, "shortest_distances_of_other_pairs_Å": {"Na–Na": 3.71, "Mn–Cr": 3.71, "Cr–Cr": 3.71}, "lowest_mixture_of_other_formulas": [{"formula": "NaCrSe2", "space_group": "R-3m", "share_of_atoms": 0.8, "formation_energy_eV_per_atom": -1.105, "structure_is_from": "the Materials Project"}, {"formula": "MnSe2", "space_group": "P-3m1", "share_of_atoms": 0.2, "formation_energy_eV_per_atom": -0.675, "structure_is_by_analogy": true}], "energy_above_that_mixture_meV_per_atom": -3}, "structure": {"cell": {"a": 7.417, "c": 20.598}, "sites": [["Na", "9d", 0.5, 0, 0.5], ["Mn", "3a", 0, 0, 0], ["Cr", "9e", 0.5, 0, 0], ["Se", "6c", 0, 0, 0.2657], ["Se", "18h", 0.1656, 0.8344, 0.0663]], "relaxed_in": "r²SCAN", "before_relaxation": {"source": "a calculated one from the Alexandria database", "space_group": "R-3m", "cell": {"a": 7.442, "c": 20.871}, "sites": [["Na", "9d", 0.5, 0, 0.5], ["Mn", "3a", 0, 0, 0], ["Cr", "9e", 0.5, 0, 0], ["Se", "6c", 0, 0, 0.2669], ["Se", "18h", 0.1654, 0.8346, 0.0652]]}}, "notes_on_the_results": {"notes": ["Through its 6 Se, Na shares edges with 4 Na, 2 Mn and 4 Cr, and corners with 6 Cr. Through its 6 Se, Mn shares edges with 6 Na and 6 Cr. Through its 6 Se, Cr shares edges with 4 Na, 2 Mn and 4 Cr, and corners with 6 Na.", "The formation energy is relative to bcc Na, antiferromagnetic δ-Mn (lower in r²SCAN than its usual form), antiferromagnetic bcc Cr and trigonal Se.", "The MnSe₂ in the mixture lies 46 meV per atom below a measured form, which is in space group Pa-3 (COD 1010097).", "The magnetic order is undecided, since the lowest states are too close to rank with confidence.", "The gap depends on the order: in r²SCAN and on the same k-points, another state, with opposed spins and no net moment, has a gap of 0.35 eV.", "The band gap is indirect, from Γ to the zone-boundary point k = (0, 0.5, 1). Both edges of the gap belong to the majority spin. The least direct gap within one spin lies at a point near k = (0, 0.44, 0.92). Here k is in the reciprocal axes of the conventional cell.", "Calculated moments can open a gap as narrow as this crystal's in one that is really a metal, as r²SCAN's do in TaSe₂, though a real gap may also be wider."]}, "run_times": {"relaxation_and_ground_state": ["The learned potential PET-OMat, first guess at the structure, which DFT may not use (15 atoms): 10 s on 4 vCPUs (AMD EPYC).", "r²SCAN single point (15 atoms, 3×3×3 k-mesh, spin-polarised): 24 s on 4 vCPUs (Intel Xeon).", "r²SCAN single point, 16 runs (spin-polarised): from 9 s (15 atoms, 128 k-points) to 86 s (60 atoms, 64 k-points, light settings) on 16 vCPUs, summing to 8.2 min.", "r²SCAN relaxation, 2 runs (15 atoms, spin-polarised): 16 s (5×5×5 k-mesh, 3 steps) and 19 s (4×4×4 k-mesh, 4 steps) on 16 vCPUs (Intel Xeon).", "r²SCAN single point with band energies, 3 runs (15 atoms, 400 k-points, spin-polarised): from 28 s (bands at 90 k-points) to 39 s (bands at 11 k-points) on 16 vCPUs, summing to 96 s.", "Together these used 2.8 vCPU-hours."]}}